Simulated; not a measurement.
{"formula": "Zn3Al2SeS5", "space_group": "R3", "property": "refractive index and optical absorption", "method": {"name": "r²SCAN by independent particles, moved to HSE06's gap, without excitons, local fields, phonons or spin–orbit coupling", "program": "dft", "known_error": "In our tests on 54 crystals with direct gaps over 1.2 eV, it missed the refractive index measured below the gap by 3% on average, while Abbe numbers were about a quarter too high, and absorption near the edge was often only half the measured."}, "notes": ["The onsets share the error of HSE06's gap. In our tests on 150 semiconductors to which it gave 1 to 4 eV, HSE06 missed the measured gap by 0.3 eV on average, and was up to about 1 eV too narrow in ionic ones.", "The remaining notes are on the crystal's structure and ground state.", "The gap in r²SCAN is typically 20 to 30% too narrow, by our tests."], "structure": {"cell": {"a": 6.637, "c": 18.379}, "sites": [["Zn", "9b", 0.0062, 0.3238, 0], ["Al", "3a", 0, 0, 0.165], ["Al", "3a", 0, 0, 0.5028], ["Se", "3a", 0, 0, 0.9435], ["S", "3a", 0, 0, 0.2894], ["S", "3a", 0, 0, 0.6277], ["S", "9b", 0.0244, 0.336, 0.1271]], "relaxed_in": "r²SCAN", "starting_structure": "a calculated one, made by putting other elements into a structure from the Materials Project or the Crystallography Open Database and relaxing it with the learned potential PET-OMat"}, "values": {"refractive_index_at_long_wavelengths": 2.25, "electronic_permittivity": 5.07, "refractive_index_at_589_nm": 2.34, "refractive_index_at_589_nm_by_polarisation": {"across c": 2.33, "along c": 2.35}, "birefringence_at_long_wavelengths": 0.017, "birefringence_at_589_nm": 0.018, "abbe_number": 20, "onset_of_direct_absorption_at_1_per_μm_eV": 3.65, "onset_above_band_gap_eV": 0.21, "onset_of_direct_absorption_at_10_per_μm_eV": 4.52, "direct_absorption_at_589_nm_per_μm": 0, "efficiency_of_an_ideal_solar_cell_0.5_μm_thick_by_direct_absorption_percent": 0.9}, "ground_state": {"method": "r²SCAN", "program": "dft", "energy_above_hull_meV_per_atom": 28, "magnetic_order": "none"}, "notes_on_the_results": {"notes": ["Every transition is moved up by 0.53 eV, which makes the least direct gap 3.47 eV, as in HSE06. The band gap in HSE06 is 3.44 eV, and without phonons nothing is absorbed between the two.", "The transition across r²SCAN's least direct gap, at Γ, is allowed: its Kane energy 2|p|²/m is 1.97 eV, as a mean over polarisations (0.00 across c and 5.9 along c).", "Some polarisation reaches 1 per μm at 3.49 eV, and at 3.73 eV all of them do, a spread of 0.23 eV. By axis, it is first reached at 3.73 eV across c and 3.49 eV along c.", "Up to 10 eV, the mean ε₂, smoothed, has a peak of 10 at 6.6 eV."]}, "run_times": {"this_property": ["HSE06 single point with band energies (11 atoms, 50 k-points, bands at 4 k-points): 34 s on 16 vCPUs (AMD EPYC).", "r²SCAN single point with independent-particle optics, 2 runs (11 atoms, 81 k-points): 17 s (1 k-point for the optics, 21 empty bands) and 4.4 min (45 empty bands) on 4 vCPUs (AMD EPYC).", "Together these used 28 vCPU-minutes."]}}